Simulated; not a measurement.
{"formula": "AlTa3N4", "space_group": "Pm-3m", "property": "dilute substitutional solute", "of": {"solute": "Au"}, "method": {"name": "r²SCAN supercell, relaxed in a fixed cell and corrected for its strain", "program": "dft", "known_error": "In pure non-magnetic metals, plain r²SCAN missed 22 measured heats of solution by 0.13 eV on average and up to 0.5, 32 changes of volume by 0.6 Å³ and up to 3.8, with transition metals' the worst, and 18 bindings with a vacancy by 0.07 eV and up to 0.2, and all three heats at saturation were 0.3 to 0.7 eV too high; no compound was checked."}, "notes": ["One atom of Au took the place of one of Al or Ta or N in a supercell of 72 atoms that repeats every 9.7 Å, and the atoms were relaxed in the fixed cell. Each of four unlike sites was calculated.", "No site between the atoms was calculated. Each relaxation kept its starting symmetry, so a lower form with less would have been missed. Zero-point motion and the entropy of vibrations are left out.", "An element's sites are numbered in the order in which the structure lists them.", "The values leave out spin–orbit coupling."], "values": {"heat_of_solution_from_its_element_eV": null, "heat_of_solution_at_saturation_eV": null, "change_of_volume_Å3_per_solute_atom": null, "strongest_binding_with_a_neighbouring_vacancy_that_is_not_rare_at_that_chemical_potential_eV": null}, "structure": {"cell": {"a": 4.356}, "sites": [["Al", "1a", 0, 0, 0], ["Ta", "3c", 0, 0.5, 0.5], ["N", "1b", 0.5, 0.5, 0.5], ["N", "3d", 0.5, 0, 0]], "relaxed_in": "r²SCAN", "starting_structure": "an ordered model of a disordered alloy, made by putting other elements into a structure from the Materials Project or the Crystallography Open Database and relaxing it with the learned potential PET-OMat"}, "ground_state": {"method": "r²SCAN", "program": "dft", "energy_above_hull_meV_per_atom": 570, "magnetic_order": "none"}, "notes_on_the_results": {"notes": ["With the Au on Al, a check fails. The crystal itself has a lower form, into which the defect lets it relax. With the atom put back, the supercell of 72 atoms relaxes to 132 meV per atom under the crystal, or 9.53 eV in all. There N has moved furthest, by 0.67 Å, and to within 0.1 Å the space group is R-3. With a vacancy of Al at 4.36 Å, a check fails. The crystal itself has a lower form, into which the defect lets it relax. With the atom put back, the supercell of 72 atoms relaxes to 184 meV per atom under the crystal, or 13.28 eV in all. There N has moved furthest, by 0.66 Å, and to within 0.1 Å the space group is P1. The crystal itself has a lower form, into which the defect lets it relax. With the atom put back, the supercell of 72 atoms relaxes to 132 meV per atom under the crystal, or 9.53 eV in all. There N has moved furthest, by 0.67 Å, and to within 0.1 Å the space group is R-3. The electrons or holes that it frees crowd the bands of so small a supercell, which can make its energy far too high. So the numbers below are only as calculated, and none counts as a value.", "Its heat of solution on Al is −2.49 eV, counted from fcc Au (space group Fm-3m), so dissolving it gives off heat. That is for the growth of the host that favours the solute most, with a chemical potential, counted from the element at 0 K, of −2.23 eV for Al, in equilibrium with N₂ gas at 1000 K and 1 bar and solid TaN from the Materials Project. It would be 2.30 eV on Ta, 3.40 eV on N2 and 7.98 eV on N1, in the growth that favours each. So those differences aren't site preferences. In a growth in which the host is poorest in Al, the Au prefers the site of Al to that of Ta by 4.79 eV. In a growth in which the host is poorest in Ta, the Au prefers the site of Al to that of Ta by 4.79 eV. In a growth in which the host is poorest in N, the Au prefers the site of Al to that of N2 by 4.60 eV. None of the compounds of Au that were calculated would form first in that growth, so the heat at saturation is the same. With little or no cost even then, it may dissolve far beyond the dilute limit, or form a compound that isn't listed. The host lies 570 meV per atom above its competing phases, which set the chemical potentials. Its own atoms' are on average that much higher, and one element's may be several times that, which would shift the heats.", "Relaxing moves the nearest atoms: 6 N by 0.56 Å outwards on average. By the cell's stress and the host's bulk modulus, each atom of Au would swell the crystal by 5.7 Å³, or 56% of a mean atom's volume. For the fixed cell's strain, 0.03 eV has been taken off its energy there. No moment was put on the solute.", "Its binding energy with a vacancy of Al at 4.36 Å is −2.59 eV, so they repel. There the Au, which is on Al, moves 0.04 Å away from the empty site. With other neighbours it is −2.76 eV for N2 at 2.18 Å. Each is counted from the solute and the vacancy in cells of their own, with every cell corrected for its strain. A lone vacancy takes −3.86 eV on Al and −1.98 eV on N2, in the growth for which the heat of solution is given. A kind that takes over 0.3 eV more than the cheapest is rare, and its binding doesn't count.", "With the Au on Ta, a check fails. The crystal itself has a lower form, into which the defect lets it relax. With the atom put back, the supercell of 72 atoms relaxes to 117 meV per atom under the crystal, or 8.39 eV in all. There N has moved furthest, by 0.73 Å, and to within 0.1 Å the space group is P-1. The electrons or holes that it frees crowd the bands of so small a supercell, which can make its energy far too high. With the Au on N2, a check fails. The crystal itself has a lower form, into which the defect lets it relax. With the atom put back, the supercell of 72 atoms relaxes to 147 meV per atom under the crystal, or 10.62 eV in all. There N has moved furthest, by 0.61 Å, and to within 0.1 Å the space group is P-1. With the Au on N1, a check fails. The crystal itself has a lower form, into which the defect lets it relax. With the atom put back, the supercell of 72 atoms relaxes to 109 meV per atom under the crystal, or 7.86 eV in all. There N has moved furthest, by 0.55 Å, and to within 0.1 Å the space group is R-3. The electrons or holes that it frees crowd the bands of so small a supercell, which can make its energy far too high. With a vacancy of N2 at 2.18 Å, a check fails. The crystal itself has a lower form, into which the defect lets it relax. With the atom put back, the supercell of 72 atoms relaxes to 170 meV per atom under the crystal, or 12.27 eV in all. There N has moved furthest, by 0.62 Å, and to within 0.1 Å the space group is R3. That bears on no value, but does on any figure above for that site or pair."]}, "run_times": {"this_property": ["Choice of a supercell: 2 s on 16 vCPUs (Intel Xeon).", "r²SCAN single point, 25 runs: from 18 s (72 atoms, 3×3×3 k-mesh, spin-polarised) to 6.7 min (72 atoms, 6×6×6 k-mesh) on 16 vCPUs (AMD EPYC), summing to 56 min.", "r²SCAN single point, 2 runs (8 atoms, 1,944 k-points): 4 s each on one H100 GPU.", "r²SCAN relaxation in a fixed cell, 16 runs (3×3×3 k-mesh): from 35 s (71 atoms, 11 steps) to 7.1 min (72 atoms, 31 steps) on 16 vCPUs, summing to 32 min.", "Together these used 23 vCPU-hours and 7 s of an H100.", "Its runs, timed or not, include those on the perfect crystal, but not any shared ones behind its elements' energies and its competing phases."]}}